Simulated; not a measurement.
{"material": "Pm-3m TbMg(100) on I4/mcm Ir₃Si(001)", "family": "joints between two conductors", "design": {"substrate": "Ir3Si", "film": "TbMg", "fit": 1}, "method": "One abrupt interface between two stoichiometric slabs in vacuum, at 0 K, with the film strained to the substrate. Indices are on the axes of each space group's standard setting. Each crystal was relaxed beforehand in r²SCAN+rVV10 in VASP. The learned potential PET-MAD ranked its faces and endings, and with D3 chose the arrangement, and but for magnetic metals and some other magnets set the film's thinning and inner displacements and each slab's far face, which DFT holds as they are. r²SCAN+rVV10 in our DFT code (PAW, 480 eV, dipole correction) relaxed up to 6 Å on each side of the interface, and the same atoms of each slab alone, for up to three pairs of endings. The values are those of the pair with the highest work of separation less the cost of its two cuts, which is the potential's less what the bare slabs gain in DFT.", "check_against_measurements": {"summary": "The works were compared with published values for 30 pairs. The 6 pairs of solid elements, whose values rest on estimated surface energies, were 0.27 J/m² off (root mean square), but the 24 of a metal on a carbide, nitride or boride, mostly measured as liquid drops and then raised by 28% (the median by which the solid metals' calculated surface energies exceed their liquids' measured surface tensions), were 1.3 J/m² too high on average, and their differences hardly beat predicting none (1.15 against 1.26 J/m²). The work functions of 41 faces, nearly all of elements, were 0.31 eV off, and 0.11 eV too low on average. Works between other compounds, and the distance, are unchecked. About a fifth of the library was added after this comparison: most of its magnets, ordered alloys and semimetals, every crystal of over 24 atoms, and those with Pr, Nd or a noble gas.", "properties": {"work of separation": {"bar": "missed, with an error in a change of 1.18 J/m², against a bar of 0.45 and 1.44 for predicting no change", "least_change_taken_as_resolved": "1.45 J/m²"}, "contact potential": {"bar": "missed, with an error in a change of 0.41 eV, against a bar of 0.30 and 0.82 for predicting no change", "least_change_taken_as_resolved": "0.45 eV"}}}, "known_limit": "Where our DFT code holds a lanthanide's 4f shell in the core, it uses pslibrary's PAW files with an added f projector. That projector was set by agreement with VASP, so a repeat in VASP isn't wholly independent.", "warnings": ["The 4f electrons of Tb are held in the core, as for a trivalent atom, by pslibrary's PAW files with an added f projector that was set by agreement with VASP.", "Nothing tests how far the two crystals would react in time, or whether this interface could be grown. Other faces, endings or oxygen contents can give very different values."], "substrate": {"formula": "Ir3Si", "space_group": "I4/mcm", "lattice_lengths_A": [5.228, 5.228, 7.962], "face": "(001)", "cells_in_the_ending": 1, "outer_planes_before_relaxing": "Ir₄, Ir₂Si₂ at 2.0 Å", "on_the_relaxed_bare_face": "each element's outermost atom lies at a depth of 0.0 Å for Ir and 1.9 Å for Si", "bare_work_function_eV": 5.33}, "film": {"formula": "TbMg", "space_group": "Pm-3m", "lattice_lengths_A": [3.788, 3.788, 3.788], "face": "(100)", "cells_in_the_ending": 1, "outer_planes_before_relaxing": "Tb, Mg at 1.9 Å", "on_the_relaxed_bare_face": "each element's outermost atom lies at a depth of 0.0 Å for Tb and 1.9 Å for Mg", "note": "The lattice lengths are the unstrained crystal's, and the bare levels the strained film's.", "bare_work_function_eV": 2.91}, "fit": "2 cells of TbMg(100) on 1 of Ir₃Si(001), with [01-1] along [100], in 27.3 Å² and 40 atoms; the film is strained by −2.4% and −2.4% in the plane and +3.3% along its normal", "values": {"work_of_separation_J_per_m2": 4.78, "shortest_distance_across_A": 2.75, "contact_potential_eV": -2.43}, "standard_errors": {}, "definitions": {"work_of_separation_J_per_m2": "The energy to part the interface into two relaxed slabs, with the film still strained.", "shortest_distance_across_A": "The shortest distance between an atom of the substrate and one of the film.", "contact_potential_eV": "The film's work function less the substrate's, on the bare faces that join."}, "search": ["the learned potential PET-MAD, with D3's dispersion, relaxed 32 placings of 4 pairs of endings, and has a work of separation of 4.76 J/m² for this one", "Ir₃Si ends, before relaxing and in one cell of its face, in Ir₄, Ir₂Si₂ at 2.0 Å", "TbMg ends, before relaxing and in one cell of its face, in Tb, Mg at 1.9 Å", "the potential has no spin, and was given Y in place of Tb"], "other_endings": ["in the same DFT with TbMg ending in Mg, Tb at 1.9 Å, which ranks 0.83 J/m² behind: contact potential −1.81 eV and work of separation 3.95 J/m², with a bare work function of 3.53 eV for TbMg and Mg–Ir nearest across (its joined cell's furthest atom, of Mg, moved 0.58 Å)", "in the same DFT with Ir₃Si ending in Ir₂Si₂, Ir₄ at 2.0 Å, which ranks 1.27 J/m² behind: contact potential −1.95 eV and work of separation 3.51 J/m², with a bare work function of 4.86 eV for Ir₃Si and Tb–Ir nearest across (its joined cell's furthest atom, of Si, moved 0.42 Å)"], "bonding": "shortest distance across 2.75 Å (Tb–Ir, the film's atom first); contacts within 1.17 times their covalent radii and 0.7 Å of both atoms' shortest: Tb–Ir 29.3 per nm² at 2.75–3.03 Å", "structure": {"cell_A": [[5.228, 0.0, 0.0], [0.0, 5.228, 0.0], [0.0, 0.0, 40.32]], "symbols": "Ir Ir Si Si Ir Ir Ir Ir Ir Ir Si Si Ir Ir Ir Ir Ir Ir Si Si Ir Ir Ir Ir Mg Tb Mg Tb Mg Tb Mg Tb Mg Tb Mg Tb Mg Tb Mg Tb", "substrate_atoms": 24, "positions_from_the_learned_potential_A": [[2.62, 2.61, 7.19], [5.23, 5.22, 7.19], [2.62, 5.23, 7.16], [0.0, 2.61, 7.16], [4.25, 1.63, 9.17], [0.98, 3.59, 9.17], [3.59, 4.24, 9.17], [1.63, 0.98, 9.17], [0.0, 0.0, 11.14], [2.61, 2.61, 11.14], [5.23, 2.61, 11.14], [2.61, 5.23, 11.14], [1.63, 4.24, 13.14], [3.58, 0.97, 13.11], [0.98, 1.63, 13.14], [4.26, 3.59, 13.11], [2.69, 2.62, 15.12], [5.15, 0.01, 15.12], [2.69, 5.11, 15.09], [5.14, 2.48, 15.09], [4.32, 1.65, 17.25], [0.94, 3.54, 16.97], [3.52, 4.26, 17.23], [1.67, 0.93, 16.99], [2.6, 5.01, 33.16], [2.6, 2.4, 31.15], [2.6, 5.01, 29.17], [2.59, 2.4, 27.22], [2.59, 5.01, 25.27], [2.58, 2.4, 23.33], [2.64, 5.02, 21.42], [2.54, 2.43, 19.21], [5.21, 2.4, 33.16], [5.21, 5.01, 31.15], [5.21, 2.4, 29.17], [5.21, 5.01, 27.22], [5.21, 2.4, 25.27], [5.22, 5.01, 23.33], [5.17, 2.4, 21.42], [0.04, 5.03, 19.21]], "relaxed_positions_A": [[2.62, 2.61, 7.19], [5.23, 5.22, 7.19], [2.62, 5.23, 7.16], [0.0, 2.61, 7.16], [4.25, 1.63, 9.17], [0.98, 3.59, 9.17], [3.59, 4.24, 9.17], [1.63, 0.98, 9.17], [0.0, 0.0, 11.14], [2.61, 2.61, 11.14], [5.23, 2.61, 11.14], [2.61, 5.23, 11.14], [1.64, 4.28, 13.14], [3.58, 0.99, 13.11], [0.98, 1.66, 13.14], [4.26, 3.6, 13.12], [2.67, 2.64, 15.13], [5.18, 0.03, 15.13], [2.72, 5.14, 15.08], [5.12, 2.52, 15.09], [4.34, 1.66, 17.26], [0.93, 3.53, 16.97], [3.51, 4.27, 17.24], [1.68, 0.91, 16.98], [2.6, 4.98, 33.2], [2.6, 2.36, 31.18], [2.6, 4.98, 29.21], [2.6, 2.36, 27.26], [2.6, 4.98, 25.3], [2.59, 2.36, 23.38], [2.63, 4.98, 21.46], [2.55, 2.38, 19.24], [5.21, 2.36, 33.2], [5.21, 4.98, 31.18], [5.21, 2.36, 29.21], [5.21, 4.98, 27.26], [5.21, 2.36, 25.3], [5.22, 4.98, 23.38], [5.18, 2.36, 21.46], [0.03, 4.99, 19.24]], "largest_force_eV_per_A": 0.022}, "run_times": ["structure search with the learned potential PET-MAD and D3 (40 atoms): 81 s on 16 vCPUs (AMD EPYC).", "r²SCAN+rVV10 relaxation of a slab in our DFT code, 7 runs (16 to 40 atoms): 27 to 268 s each on 16 vCPUs (AMD EPYC, Intel Xeon).", "r²SCAN+rVV10 single point of a slab in our DFT code, 7 runs (16 to 40 atoms): 9 to 212 s each on 16 vCPUs (AMD EPYC, Intel Xeon)."]}